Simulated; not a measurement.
{"reaction": "SeH(NEt2) → SeH + NEt2", "what": "Loss of NEt2 from (diethylamido)hydridoselenium as a radical, in the gas", "ligands": {"NEt2": "diethylamido"}, "about": "Each species is calculated as one uncharged molecule in vacuum, in its lowest form found, whatever its form in a real solid, liquid or vapour. Molecules are chosen to fill series, and some have never been made.", "series": ["Loss of NEt2 from MH(NEt2) as a radical, in the gas", "Loss of X from SeHX as a radical, in the gas", "Loss of NEt2 from Se(NEt2)Z as a radical, in the gas"], "method": {"program": "The DFT code, in Gaussian basis sets, with all electrons and scalar relativity (X2C).", "structures": "Shapes, conformers and spins were searched with the learned potential OrbMol-v2. The lowest few of each spin were then relaxed in PBE0-D3(BJ), which also gave the harmonic vibrations. That used x2c-TZVPPall on C and H, and the energies' basis on other atoms.", "energies": "Single points on those structures, each with a search for lower electronic states, in x2c-TZVPPall (quadruple zeta from K on) with added diffuse functions, and with no counterpoise correction. Open shells are unrestricted, and so is a singlet where that lowers it. Each species has the spin that is lowest in ωB97M-V, which is the main method. ωB97M(2) is a double hybrid.", "CCSD(T)": "On restricted Hartree–Fock orbitals, in x2c-TZVPPall, plus MP2's change on going to x2c-QZVPPall with added diffuse functions. Hf to Hg instead have cc-pwCVTZ-PP and cc-pwCVQZ-PP, with core potentials. The valence is correlated, with any shells just under it, and the rest is frozen. It isn't extrapolated to a complete basis.", "thermal_terms": "An ideal gas at 1 bar, of rigid rotors with PBE0-D3(BJ)'s unscaled harmonic vibrations. The entropy of modes under about 100 cm⁻¹ is damped by Grimme's formula. Only one conformer counts, so entropies and free energies of floppy molecules are rough. All the methods share these terms, and the spin–orbit shift.", "charges_and_bond_orders": "Intrinsic charges and spin populations come from the DFT code's own form of intrinsic atomic orbitals, and bond orders are Wiberg–Mayer indices in similar orbitals.", "spin_orbit_coupling": "Only degenerate radicals' first-order lowering is counted, from their PBE0 orbitals, or for a free atom from the DFT code's built-in PBE atom."}, "check_against_measurements": "This reaction counts as unchecked, as the check had too few cases like it. On 36 measured main-group bond enthalpies (nearly all to H, halogens or alkyls, and none of them to Ga or In), ωB97M-V is off by a mean of 10 kJ/mol (3.1%), and passes the marks that were set beforehand.", "check_of_the_search": "Of 139 random reactions that were searched again, with 2.5 times the effort and other random starts, 0 of 263 species and 2 of 32 saddles came out over 4 kJ/mol lower. The largest fall in a barrier was 41 kJ/mol (13%). The reaction enthalpies moved by a mean of 0.1 kJ/mol (0.04%). That leaves out 1 whose repeat hadn't ended.", "products_less_reactants": {"enthalpy_at_298_K_kJ_per_mol": {"ωB97M-V": 193.0, "PBE0-D3(BJ)": 191.8, "r²SCAN-D4": 178.0, "ωB97M(2)": 207.2, "CCSD(T)": 202.7}, "agreement": "The 5 values agree on its sign. They span 29 kJ/mol, or 15% of ωB97M-V's.", "its_parts_kJ_per_mol": {"ωB97M-V electronic energy": 216.3, "spin–orbit shift": -10.6, "PBE0-D3(BJ) zero-point energy": -17.6, "heating to 298 K": 4.9}, "PBE0-D3(BJ)_entropy_at_298_K_J_per_mol_K": 164, "ωB97M-V_Gibbs_energy_at_1_bar_kJ_per_mol": {"298 K": 144, "500 K": 111, "700 K": 79}, "D3(BJ)_dispersion's_part_of_PBE0's_value_kJ_per_mol": 13.4}, "the_broken_bond_in_PBE0-D3(BJ)": {"ligand": "NEt2", "distances_Å": {"Se–N": 1.846}, "bond_order": 0.96, "relaxed_force_constant_N_per_m": 277, "ligand's_intrinsic_charge_e": -0.16, "ligand's_Bader_charge_e": -0.31, "electronic_energy_to_part_the_unrelaxed_fragments_kJ_per_mol": 224, "their_relaxation_afterwards_kJ_per_mol": {"the rest": 0, "the ligand": -9}}, "ceilings_on_the_rate": {"method": "A rough ceiling, as no path was searched: the equilibrium constant, times the rate at which the two products would rejoin if every collision of hard spheres 5 Å across did so, and at most kT/h. A barrier to rejoining, a change of spin or the need to line up makes the real rate lower, perhaps by powers of ten. It's the forward rate alone, in the high-pressure limit, so a small molecule at a reactor's pressure can be far slower, and a surface far faster. The rates aren't checked against measurements, and an error of 10 kJ/mol changes one 8-fold at 300 °C. The methods share their entropies, whose error can be tenfold too, and isn't in the spread.", "200 °C": {"log10_of_the_rate_per_s": {"ωB97M-V": -3.0, "PBE0-D3(BJ)": -2.9, "r²SCAN-D4": -1.3, "ωB97M(2)": -4.5, "CCSD(T)": -4.1}, "spread_across_methods_in_powers_of_ten": 3.2, "in_ωB97M-V": {"set_by": "the products' parting", "ΔH_kJ_per_mol": 193, "log10_of_the_prefactor_of_exp(−ΔH/RT)_per_s": 18.3}}, "300 °C": {"log10_of_the_rate_per_s": {"ωB97M-V": 0.7, "PBE0-D3(BJ)": 0.8, "r²SCAN-D4": 2.0, "ωB97M(2)": -0.6, "CCSD(T)": -0.2}, "spread_across_methods_in_powers_of_ten": 2.7, "in_ωB97M-V": {"set_by": "the products' parting", "ΔH_kJ_per_mol": 193, "log10_of_the_prefactor_of_exp(−ΔH/RT)_per_s": 18.2}}, "400 °C": {"log10_of_the_rate_per_s": {"ωB97M-V": 3.2, "PBE0-D3(BJ)": 3.3, "r²SCAN-D4": 4.4, "ωB97M(2)": 2.1, "CCSD(T)": 2.5}, "spread_across_methods_in_powers_of_ten": 2.3, "in_ωB97M-V": {"set_by": "the products' parting", "ΔH_kJ_per_mol": 192, "log10_of_the_prefactor_of_exp(−ΔH/RT)_per_s": 18.2}}}, "species": [{"species": "SeH(NEt2)", "name": "(diethylamido)hydridoselenium", "formula": "C4H11NSe", "spin": "singlet", "starts_relaxed": {"by the learned potential": 36, "by DFT, until clearly higher": 3}, "in_PBE0-D3(BJ)": {"bonds_to_the_centre": [{"ligand": "H", "count": 1, "distances_Å": {"Se–H": 1.487}, "bond_order": 0.94, "relaxed_force_constant_N_per_m": 302, "ligand's_intrinsic_charge_e": 0.02}, {"ligand": "NEt2", "count": 1, "distances_Å": {"Se–N": 1.846}, "bond_order": 0.96, "relaxed_force_constant_N_per_m": 277, "ligand's_intrinsic_charge_e": -0.16}], "angles_degrees": {"H–Se–N": [98]}, "centre's_charge_e": {"intrinsic": 0.14, "Bader": 0.45}, "dipole_moment_D": 1.37, "highest_filled_level_eV": -6.62, "orbital_gap_eV": 6.35, "zero_point_energy_kJ_per_mol": 384.7, "entropy_at_298_K_J_per_mol_K": 378, "strongest_harmonic_infrared_bands_[cm⁻¹,km/mol]": [[1400, 37], [2280, 55], [2954, 115], [3057, 67], [3132, 43]], "atoms_Å": "Se 0.000 0.000 0.000; H 0.119 1.459 -0.263; C 2.892 -0.495 1.387; C 2.770 0.005 -0.035; N 1.608 -0.522 -0.740; C 1.687 -0.293 -2.178; C 0.689 -1.101 -2.974; H 3.817 -0.124 1.833; H 2.058 -0.155 2.002; H 2.909 -1.585 1.407; H 2.782 1.108 -0.054; H 3.645 -0.325 -0.604; H 1.588 0.779 -2.417; H 2.700 -0.584 -2.475; H 0.804 -2.165 -2.761; H 0.849 -0.942 -4.042; H -0.336 -0.815 -2.738"}}, {"species": "SeH", "name": "selenium monohydride", "formula": "HSe", "spin": "doublet", "⟨S²⟩_in_ωB97M-V": 0.753, "starts_relaxed": {"by the learned potential": 8, "by DFT, until clearly higher": 1}, "in_PBE0-D3(BJ)": {"bonds_to_the_centre": [{"ligand": "H", "count": 1, "distances_Å": {"Se–H": 1.468}, "bond_order": 0.99, "relaxed_force_constant_N_per_m": 346, "ligand's_intrinsic_charge_e": 0.09}], "centre's_charge_e": {"intrinsic": -0.09, "Bader": 0.09}, "centre's_intrinsic_spin_population": 1.02, "dipole_moment_D": 0.48, "highest_filled_level_eV": -6.99, "orbital_gap_eV": 2.6, "zero_point_energy_kJ_per_mol": 14.5, "entropy_at_298_K_J_per_mol_K": 205, "strongest_harmonic_infrared_bands_[cm⁻¹,km/mol]": [[2429, 10]], "atoms_Å": "Se 0.000 0.000 0.000; H -0.220 0.365 1.405"}}, {"species": "NEt2", "name": "diethylaminyl radical", "formula": "C4H10N", "smiles": "CC[N]CC", "spin": "doublet", "⟨S²⟩_in_ωB97M-V": 0.754}], "run_times": ["search over shapes, conformers and spins, with the learned potential OrbMol-v2, 3 runs (2 to 17 atoms): 12 to 119 s each on 4 vCPUs (AMD EPYC).", "PBE0-D3(BJ) relaxations and vibrations, in the DFT code (17 atoms): 185 s on 8 vCPUs (AMD EPYC).", "single points in four functionals, with PBE0's charges and bond orders, in the DFT code (17 atoms): 96 s on 8 vCPUs (AMD EPYC).", "PBE0-D3(BJ) relaxations and vibrations, in the DFT code, 2 runs (2 to 15 atoms): 8 to 48 s each on 4 vCPUs (AMD EPYC).", "single points in four functionals, with PBE0's charges and bond orders, in the DFT code, 2 runs (2 to 15 atoms): 10 to 64 s each on 4 vCPUs (AMD EPYC).", "CCSD(T) in a triple-zeta basis, and MP2 in a quadruple-zeta one, in the DFT code, 2 runs (15 to 17 atoms): 129 to 207 s each on 16 vCPUs (AMD EPYC).", "CCSD(T) in a triple-zeta basis, and MP2 in a quadruple-zeta one, in the DFT code (2 atoms): 4 s on 4 vCPUs (AMD EPYC).", "PBE0-D3(BJ) single points of the two unrelaxed fragments, in the DFT code (15 atoms): 10 s on 4 vCPUs (AMD EPYC)."]}